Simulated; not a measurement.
{"formula": "CaHfSb2", "space_group": "R-3m", "property": "band gap", "method": {"name": "HSE06, without phonons or spin–orbit coupling, but for the values that name the coupling", "program": "dft", "known_error": "In our tests HSE06 closed several narrow gaps, of up to 0.3 eV, and an optical one of 0.75 eV. A zero can also be false where the real crystal has a lower symmetry."}, "values": {"band_gap_eV": 0.0, "band_gap_with_spin_orbit_eV": 0.0}, "structure": {"cell": {"a": 4.191, "c": 21.771}, "sites": [["Ca", "3a", 0, 0, 0], ["Hf", "3b", 0, 0, 0.5], ["Sb", "6c", 0, 0, 0.2418]], "relaxed_in": "r²SCAN+rVV10", "starting_structure": "a calculated one from the Alexandria database"}, "ground_state": {"method": "r²SCAN+rVV10", "program": "dft", "energy_above_hull_meV_per_atom": 0, "band_gap_eV": 0.0, "band_gap_with_spin_orbit_eV": 0.0, "magnetic_order": "none"}, "notes_on_the_results": {"notes": ["When HSE06 is made self-consistent with spin–orbit coupling, there is still no gap."]}, "run_times": {"this_property": ["HSE06 single point with band energies (4 atoms, 196 k-points, bands at 1 k-point): 38 s on 16 vCPUs (AMD EPYC).", "r²SCAN+SOC single point with band energies (4 atoms, 256 k-points, with a search for the band edges over many further k-points): 6 s on 16 vCPUs (AMD EPYC).", "HSE06+SOC single point with band energies (4 atoms, 196 k-points, bands at 1 k-point): 3.9 min on 16 vCPUs (AMD EPYC).", "r²SCAN single point, 2 runs (4 atoms): 6 s (108 k-points) and 12 s (2,048 k-points) on 4 vCPUs (AMD EPYC).", "r²SCAN single point with band energies (4 atoms, 500 k-points, bands at 213 k-points): 23 s on 4 vCPUs (AMD EPYC).", "Together these used 77 vCPU-minutes."]}}